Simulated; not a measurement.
{"formula": "Y3Fe4B4C3", "space_group": "I4/mmm", "property": "magnetic moments under pressure", "method": {"name": "r²SCAN, from cells of slightly less and more volume with the shape and atoms relaxed, at 0 K", "program": "dft", "known_error": "In our tests of r²SCAN on three strongly magnetic metals, the net moment's fall with pressure was within 12% of the measured one in two of them, but three times too small in YFe₂, and in 29 crystals whose d ln m/d ln V was 1 or more, another meta-GGA found no magnetic order in half, and typically differed by a factor of two in the rest."}, "notes": ["The remaining notes are on the crystal's structure and ground state.", "r²SCAN puts the magnetic metals Cr, Fe and Co too low in energy beside many of their compounds, so one that has been made can seem unstable, most of all where that element is among its competing phases.", "r²SCAN can give a metal moments that are too large, or that the real one lacks, and can choose the wrong order."], "caution": "Some of these results are doubtful; see the notes after them.", "values": {"log_moment_slope_with_log_volume": 1.52, "hydrostatic_bulk_modulus_GPa": 130}, "structure": {"cell": {"a": 3.513, "c": 27.269}, "sites": [["Y", "2a", 0, 0, 0], ["Y", "4e", 0, 0, 0.2974], ["Fe", "8g", 0, 0.5, 0.1022], ["B", "4e", 0, 0, 0.1535], ["B", "4e", 0, 0, 0.4461], ["C", "2b", 0, 0, 0.5], ["C", "4e", 0, 0, 0.2072]], "relaxed_in": "r²SCAN", "starting_structure": "a calculated one from the Open Quantum Materials Database"}, "ground_state": {"method": "r²SCAN", "program": "dft", "energy_above_hull_meV_per_atom": 59, "magnetic_order": "antiferromagnetic"}, "notes_on_the_results": {"notes": ["With 2% less and more volume (steps of 0.02 in ln V), and the shape and atoms relaxed, in the same magnetic order, the pressure changes by +2.78 and −2.40 GPa, which is a bulk modulus of 130 GPa. Each 1% of volume changes a by 0.32% and c by 0.37%.", "The integral of the spin density's size, which is 0.82 μB per atom, changes by −2.93% when squeezed and by +3.16% when stretched, so d ln m/d ln V is 1.52.", "Its elastic constants give a hydrostatic bulk modulus of 123 GPa instead, so the modulus and any slopes are rough."]}, "run_times": {"this_property": ["r²SCAN relaxation in a fixed cell, 5 runs (28 atoms, 256 k-points, spin-polarised): from 58 s (3 steps) to 2.5 min (5 steps) on 16 vCPUs (Intel Xeon), summing to 8.2 min."]}}